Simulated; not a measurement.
{"formula": "Sr2SnSbAs", "space_group": "P2_1/m", "property": "lattice thermal conductivity", "of": {"temperature_K": 300}, "method": {"name": "the phonons' Boltzmann equation with three-phonon, four-phonon and isotope scattering, and wave-like tunnelling between branches, on forces from r²SCAN+rVV10", "program": "The DFT code, phono3py 4.13 and FourPhonon 1.3, with our own scripts for the force constants", "known_error": "In our test of r²SCAN near 300 K on 44 crystals that are bonded in three dimensions, it lay typically 13% above single crystals' measured values and 50% above polycrystals', and one in ten was off by a factor of 2."}, "notes": ["Sb and As are ordered here on sites with like surroundings, over which a real sample may mix them at random. The conductivity is the ordered model's. Scattering by disorder is left out, so the disordered alloy's may be several times lower, above all where it mixes unlike masses.", "The conductivity is a mean over directions, for the perfect lattice as it is at 0 K, whether or not that survives to this temperature.", "The force constants were fitted to the forces in 142 randomly displaced supercells, with Born charges found by perturbation theory with r²SCAN.", "The strongest bonds set the cubic forces' share, which says little of a loosely held atom.", "The carriers' medians are weighted by the heat that each mode carries, and that of the free path needn't be the product of the other two. These medians follow whichever modes still carry the heat, so more scattering can raise them.", "Branches are counted from the lowest at each wavevector.", "The phonons' mesh has 945 wavevectors, and a listed mode's share of the heat is that of all its equivalent wavevectors together. The modes nearest Γ also stand for the longer waves that the mesh misses, so their shares, and those of the lowest frequencies, depend on the mesh.", "Tunnelling between branches is in the conductivity, and is left out of the shares of the heat and of the medians.", "An element's sites are numbered in the order in which the structure lists them.", "Wavevectors q are in the reciprocal axes of the conventional cell.", "The values leave out spin–orbit coupling.", "The remaining notes are on the crystal's structure and ground state.", "Without spin–orbit coupling, a narrow gap in r²SCAN+rVV10 of a compound of Sb, Te, Hg or Tl can be too wide as well as too narrow."], "structure": {"cell": {"a": 7.05, "b": 4.49, "c": 11.239, "beta": 107.03}, "sites": [["Sr", "2e", 0.1617, 0.25, 0.379], ["Sr", "2e", 0.7778, 0.25, 0.019], ["Sn", "2e", 0.3398, 0.25, 0.7783], ["Sb", "2e", 0.6613, 0.25, 0.3838], ["As", "2e", 0.9781, 0.25, 0.8165]], "relaxed_in": "r²SCAN+rVV10", "starting_structure": "a calculated one from the Alexandria database"}, "values": {"conductivity_W_per_m_K": 1.8, "conductivity_by_axis_W_per_m_K": {"a": 1.3, "b": 2.6, "c": 1.6}, "isotopically_pure_conductivity_W_per_m_K": 1.8, "conductivity_in_100_nm_grains_W_per_m_K": 1.3, "conductivity_by_axis_within_one_100_nm_grain_W_per_m_K": {"a": 0.98, "b": 1.8, "c": 1.0}, "frequency_below_which_heat_is_carried_in_100_nm_grains_cm-1": {"50%": 42, "90%": 89}, "percent_of_heat_by_the_lowest_three_branches_in_100_nm_grains": 57, "lattice_thermal_diffusivity_mm2_per_s": 1.6, "isochoric_heat_capacity_MJ_per_m3_K": 1.18, "heat_carriers": {"median_free_path_nm": 28, "median_speed_km_per_s": 1.6, "median_lifetime_ps": 16, "percent_of_heat_capacity_that_carries_half_the_heat": 1.2}, "frequency_below_which_heat_is_carried_cm-1": {"50%": 30, "90%": 80}, "percent_of_heat_by_frequency_cm-1": {"0 to 10": 6, "10 to 20": 24, "20 to 30": 20, "30 to 40": 12, "40 to 50": 11, "50 to 60": 8, "60 to 70": 5, "70 to 80": 3, "80 to 90": 3, "90 to 100": 2, "over 100": 5}, "percent_of_heat_by_branch": {"1": 21, "2": 24, "3": 25, "4": 7, "5": 3, "6": 3, "7 to 30": 17}, "modes_that_carry_the_most_heat": [{"branch": 3, "at": "q = (0, 1/15, 0)", "equivalent_wavevectors": 2, "frequency_cm-1": 19, "speed_km_per_s": 3.7, "lifetime_ps": 95, "percent_of_heat": 3.7}, {"branch": 2, "at": "q = (0, 1/15, 1/7)", "equivalent_wavevectors": 4, "frequency_cm-1": 12, "speed_km_per_s": 1.8, "lifetime_ps": 190, "percent_of_heat": 2.7}, {"branch": 3, "at": "q = (1/9, 1/15, 0)", "equivalent_wavevectors": 4, "frequency_cm-1": 23, "speed_km_per_s": 3.1, "lifetime_ps": 57, "percent_of_heat": 2.7}, {"branch": 3, "at": "q = (0, 0, 1/7)", "equivalent_wavevectors": 2, "frequency_cm-1": 15, "speed_km_per_s": 3.4, "lifetime_ps": 83, "percent_of_heat": 2.2}, {"branch": 3, "at": "q = (1/9, 1/15, −1/7)", "equivalent_wavevectors": 4, "frequency_cm-1": 26, "speed_km_per_s": 3.4, "lifetime_ps": 33, "percent_of_heat": 1.8}, {"branch": 1, "at": "q = (0, 0, 1/7)", "equivalent_wavevectors": 2, "frequency_cm-1": 8, "speed_km_per_s": 1.7, "lifetime_ps": 250, "percent_of_heat": 1.7}, {"branch": 3, "at": "q = (0, 1/15, 1/7)", "equivalent_wavevectors": 4, "frequency_cm-1": 25, "speed_km_per_s": 3.6, "lifetime_ps": 27, "percent_of_heat": 1.6}, {"branch": 1, "at": "q = (1/9, 0, 0)", "equivalent_wavevectors": 2, "frequency_cm-1": 7, "speed_km_per_s": 1.3, "lifetime_ps": 300, "percent_of_heat": 1.4}], "heat_capacity_weighted_anharmonic_linewidth_percent_of_frequency": 1.9, "cubic_forces_at_classical_thermal_displacements_percent_of_harmonic": 20, "four_phonon_percent_of_heat_carrying_phonons_scattering": 6, "tunnelling_percent_of_conductivity": 6}, "ground_state": {"method": "r²SCAN+rVV10", "program": "dft", "energy_above_hull_meV_per_atom": 70, "magnetic_order": "none"}, "notes_on_the_results": {"notes": ["The conductivity would be 7% higher without four-phonon scattering, and 1% lower in the relaxation-time approximation.", "Our own correction for the longest sound waves, which phono3py's mesh samples poorly, gives 11% of the conductivity.", "The grains' walls are taken to scatter every phonon. The conductivity in grains includes 0.10 W/(m K) of tunnelling, which was calculated again with the walls' scattering added to the modes' widths. The values by axis within one grain include tunnelling.", "Tunnelling isn't calculated again for the mean values without four-phonon scattering and with one isotope of each element, but is held at 0.10 W/(m K).", "By the fitted force constants, the lowest optical mode at Γ is 43 cm⁻¹, moving the atoms mostly along a, with 51% of its kinetic energy on Sb, 31% on Sr (30% on Sr1) and 11% on Sn; and the lowest mode of the waves that double the cell, at q = (0, 0, 1/2), is 21 cm⁻¹, moving the atoms mostly along a, with 32% of its kinetic energy on Sr (22% on Sr2), 29% on Sn, 21% on Sb and 18% on As. Under 40 cm⁻¹ the fit can be off by tens of cm⁻¹, and can hide a weak instability. A mode can be low because its atoms are heavy, so these shares needn't show which atom is held most loosely.", "A separate calculation of its harmonic spectrum, by frozen waves, found no imaginary mode at its own wavevectors."]}, "run_times": {"this_property": ["Drawing of randomly displaced supercells: 1 s on 4 vCPUs (AMD EPYC).", "r²SCAN+rVV10 single point, 146 runs: from 8 s (40 atoms, 6 k-points) to 48 s (40 atoms, 2×2×2 k-mesh) on 16 vCPUs, summing to 48 min.", "r²SCAN DFPT permittivity and Born charges with their ground state (10 atoms, 72 k-points, 360-point k-mesh for the density and further k-points of its own for the field's response): 3.2 min on 16 vCPUs (Intel Xeon).", "phono3py and FourPhonon, phonon Boltzmann transport with three-phonon scattering and randomly sampled four-phonon processes, after a fit of force constants to given forces (10 atoms, 945 three-phonon q-points): 4.2 min on 16 vCPUs (Intel Xeon).", "Together these used 15 vCPU-hours."]}}